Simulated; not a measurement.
{"material": "amorphous Ta₀.₅Y₀.₅O₁.₄₅N₀.₃₆ on 4H-SiC", "family": "amorphous insulators on GaN and silicon carbide", "design": {"channel": "4H-SiC", "host": "Ta", "guest": "Y", "share": 0.5, "nitrogen": 0.2}, "what": "one cell of amorphous Ta₀.₅Y₀.₅O₁.₄₅N₀.₃₆", "formula": "Ta17Y17N12O50", "method": "Quenched from the melt with the learned potential PET-MAD, which also gave the vibrations, and relaxed with its cell in r²SCAN (our DFT code). The gap with vibrations is from one snapshot, so its difference from the gap at rest is noisy. A gap is at Γ. It passes over one filled level for every 20 anions, and up to as many empty ones that are spread over fewer than ten atoms. The optical permittivity is from r²SCAN in VASP.", "check_against_measurements": {"summary": "Barriers for holes were compared with 18 photoemission values from three groups, mostly of simple oxides on GaN. A change of insulator within one group's values was 0.63 eV off, against 1.03 eV for predicting no change, but among the metal oxides alone it was hardly better than predicting no change. Barriers for electrons failed the same check (1.6 eV off, no better than no change), and oxynitrides, the interface's own dipole and the other properties are unchecked.", "properties": {"barrier for holes": {"bar": "missed, with an error in a change of 0.63 eV, where 0.5 was allowed and predicting no change gives 1.03", "least_change_taken_as_resolved": "0.65 eV"}}, "failed": {"barrier for electrons": "an error in a change of 1.63 eV, against a bar of 0.50 and 1.60 for predicting no change"}}, "known_limit": "Against 12 measured cases on GaN and SiC, ten of this method's conduction edges were within about 0.8 eV, as often high as low. MgO's was about 3 eV too low, and that of an oxide of Al and Ti 1.5 eV too high. So a change in the barrier for electrons between insulators was no better than predicting none.", "caveats": ["By our own rule, a cell is partly crystallised if its cations' strongest Bragg peak is over half a perfect crystal's. Glassy ones have 0.15 to 0.4 of it, and some lie between.", "The hybrid's gaps of these glasses can miss those of real films by about 2 eV either way. Silica's is 9.9 eV against a measured 8.9 (Afanas'ev and Stesmans, 2000), and MgO's barriers on GaN are 2.3 eV for holes and 0.1 for electrons, against a measured 1.2 and 2.8 (Supardan and colleagues, 2019)."], "quench_ps": 13.8, "partly_crystallised": false, "density_g_cm3": 6.48, "optical_permittivity_zz": 4.467, "gap_ev": {"r2scan": 3.072, "hse06": 3.923, "dielectric_dependent_pbe0": 4.467, "dielectric_dependent_pbe0_with_vibrations": 4.192}, "cations": {"Ta": {"anions_around": 5.294, "median_bond_angstrom": 1.989}, "Y": {"anions_around": 6.706, "median_bond_angstrom": 2.343}}, "largest_force_left_ev_angstrom": 0.039, "structure_from_learned_potential": {"lattice_angstrom": [[11.245, 0.0, 0.0], [0.0, 11.245, 0.0], [0.0, 0.0, 11.245]], "sites_fractional": [["O", 0.9343, 0.883, 0.0426], ["Y", 0.507, 0.5833, 0.7146], ["O", 0.328, 0.9731, 0.5617], ["O", 0.4022, 0.3982, 0.2093], ["Y", 0.579, 0.8333, 0.3004], ["Y", 0.7636, 0.2505, 0.2783], ["N", 0.5741, 0.6236, 0.2829], ["N", 0.5076, 0.6643, 0.8977], ["O", 0.3694, 0.7009, 0.6398], ["O", 0.9612, 0.342, 0.6587], ["Ta", 0.8485, 0.9066, 0.3782], ["O", 0.0759, 0.6307, 0.1585], ["Y", 0.0184, 0.7136, 0.9867], ["O", 0.7899, 0.2494, 0.469], ["Y", 0.1598, 0.7536, 0.2807], ["Ta", 0.4261, 0.5791, 0.1946], ["Ta", 0.805, 0.0869, 0.8287], ["N", 0.7855, 0.4514, 0.2975], ["Ta", 0.3558, 0.6727, 0.9544], ["N", 0.0311, 0.1039, 0.5516], ["Y", 0.095, 0.2186, 0.7152], ["Ta", 0.3668, 0.1133, 0.4932], ["O", 0.0423, 0.3184, 0.3876], ["O", 0.6032, 0.9261, 0.1359], ["O", 0.7855, 0.9714, 0.709], ["O", 0.7569, 0.4254, 0.8867], ["N", 0.3023, 0.5317, 0.05], ["N", 0.2983, 0.6002, 0.3038], ["O", 0.2898, 0.2239, 0.6093], ["N", 0.7343, 0.0545, 0.981], ["Ta", 0.2464, 0.9685, 0.8872], ["N", 0.1794, 0.7236, 0.4876], ["N", 0.2134, 0.0895, 0.3707], ["O", 0.2742, 0.3021, 0.8288], ["O", 0.9934, 0.4101, 0.1558], ["O", 0.724, 0.5234, 0.5191], ["O", 0.2324, 0.4883, 0.5862], ["O", 0.9605, 0.1372, 0.8566], ["Y", 0.1867, 0.6531, 0.7076], ["Y", 0.8149, 0.7726, 0.7137], ["Ta", 0.3483, 0.6722, 0.4712], ["Ta", 0.3613, 0.3965, 0.5505], ["O", 0.4034, 0.0332, 0.8845], ["O", 0.9801, 0.5942, 0.368], ["O", 0.972, 0.5782, 0.6161], ["Y", 0.6998, 0.1153, 0.5651], ["O", 0.4222, 0.8013, 0.4045], ["Ta", 0.6293, 0.4986, 0.3906], ["Y", 0.8982, 0.415, 0.496], ["O", 0.1765, 0.0551, 0.0093], ["O", 0.3164, 0.5484, 0.8208], ["O", 0.8942, 0.0741, 0.3328], ["O", 0.1004, 0.5621, 0.8701], ["O", 0.6867, 0.6387, 0.7376], ["O", 0.5872, 0.3302, 0.3609], ["Y", 0.0118, 0.2374, 0.033], ["Ta", 0.4633, 0.2527, 0.267], ["O", 0.19, 0.3277, 0.0614], ["N", 0.232, 0.7969, 0.8964], ["O", 0.8906, 0.6638, 0.8551], ["Ta", 0.2151, 0.4293, 0.9204], ["O", 0.0671, 0.1394, 0.1954], ["O", 0.3565, 0.2929, 0.4078], ["O", 0.7891, 0.8383, 0.2394], ["O", 0.4131, 0.729, 0.1158], ["O", 0.231, 0.9047, 0.1896], ["Ta", 0.0447, 0.152, 0.3935], ["Y", 0.4379, 0.2129, 0.7688], ["O", 0.7172, 0.1976, 0.7488], ["O", 0.4751, 0.1016, 0.3583], ["O", 0.843, 0.625, 0.0904], ["O", 0.7222, 0.8135, 0.9339], ["O", 0.598, 0.2196, 0.161], ["Y", 0.1393, 0.9387, 0.5661], ["N", 0.4625, 0.5228, 0.4884], ["Ta", 0.2195, 0.0663, 0.1959], ["O", 0.0314, 0.7974, 0.658], ["Y", 0.9309, 0.4757, 0.7933], ["O", 0.1727, 0.0227, 0.7519], ["O", 0.5508, 0.2453, 0.9288], ["O", 0.8135, 0.2758, 0.0799], ["O", 0.5084, 0.1393, 0.5942], ["Y", 0.1843, 0.4497, 0.2079], ["Ta", 0.9073, 0.5373, 0.2152], ["Y", 0.6986, 0.619, 0.9398], ["Ta", 0.7692, 0.9039, 0.0581], ["O", 0.3693, 0.1431, 0.1531], ["Ta", 0.6747, 0.3373, 0.0014], ["O", 0.6946, 0.9671, 0.4254], ["O", 0.4638, 0.3863, 0.6846], ["O", 0.0557, 0.349, 0.8801], ["O", 0.0239, 0.8657, 0.3887], ["Ta", 0.9927, 0.7054, 0.5062], ["O", 0.6087, 0.4694, 0.0671], ["Y", 0.5291, 0.0738, 0.0367], ["N", 0.8382, 0.7825, 0.5008]]}, "structure_after_r2scan": {"lattice_angstrom": [[10.507, 0.054, 0.352], [0.054, 11.72, 0.118], [0.352, 0.118, 11.573]], "sites_fractional": [["O", 0.9324, 0.8773, 0.0428], ["Y", 0.5344, 0.5686, 0.6901], ["O", 0.285, 0.9727, 0.5549], ["O", 0.3897, 0.3806, 0.2198], ["Y", 0.5539, 0.9121, 0.3227], ["Y", 0.7928, 0.2825, 0.2537], ["N", 0.5447, 0.6061, 0.303], ["N", 0.5158, 0.6938, 0.8596], ["O", 0.4013, 0.6814, 0.5913], ["O", 0.9329, 0.3618, 0.6669], ["Ta", 0.8568, 0.8861, 0.3884], ["O", 0.0742, 0.6298, 0.1602], ["Y", 0.0237, 0.7151, 0.9863], ["O", 0.8426, 0.2325, 0.4303], ["Y", 0.2067, 0.7566, 0.2501], ["Ta", 0.4341, 0.5685, 0.1667], ["Ta", 0.8129, 0.0798, 0.8204], ["N", 0.7796, 0.4617, 0.3024], ["Ta", 0.3594, 0.6781, 0.9349], ["N", 0.0524, 0.1585, 0.5773], ["Y", 0.099, 0.2643, 0.7252], ["Ta", 0.3567, 0.1065, 0.5037], ["O", 0.071, 0.3389, 0.3895], ["O", 0.6001, 0.9821, 0.1581], ["O", 0.8571, 0.9655, 0.7093], ["O", 0.7425, 0.4379, 0.8917], ["N", 0.3261, 0.5269, 0.0282], ["N", 0.2964, 0.5797, 0.2826], ["O", 0.3022, 0.2087, 0.6354], ["N", 0.726, 0.0272, 0.9573], ["Ta", 0.2321, 0.9779, 0.9117], ["N", 0.1958, 0.6739, 0.465], ["N", 0.2049, 0.1053, 0.3667], ["O", 0.291, 0.3148, 0.8348], ["O", 0.9755, 0.4029, 0.1663], ["O", 0.6941, 0.5042, 0.5274], ["O", 0.2045, 0.4396, 0.6317], ["O", 0.954, 0.1638, 0.8551], ["Y", 0.2003, 0.6354, 0.6738], ["Y", 0.8366, 0.7655, 0.6963], ["Ta", 0.3812, 0.6491, 0.426], ["Ta", 0.3542, 0.373, 0.5691], ["O", 0.3965, 0.0442, 0.8908], ["O", 0.9742, 0.5757, 0.3697], ["O", 0.9763, 0.5828, 0.607], ["Y", 0.7334, 0.1093, 0.5462], ["O", 0.394, 0.7984, 0.3517], ["Ta", 0.6149, 0.4797, 0.3907], ["Y", 0.9014, 0.4302, 0.4984], ["O", 0.1522, 0.0814, 0.0201], ["O", 0.3342, 0.5576, 0.8042], ["O", 0.9401, 0.0166, 0.4491], ["O", 0.1061, 0.5768, 0.8609], ["O", 0.7249, 0.6107, 0.7358], ["O", 0.5971, 0.313, 0.3599], ["Y", 0.0189, 0.2445, 0.0237], ["Ta", 0.4574, 0.2453, 0.2754], ["O", 0.1872, 0.3463, 0.0576], ["N", 0.2307, 0.8108, 0.9266], ["O", 0.8864, 0.6955, 0.8601], ["Ta", 0.223, 0.4408, 0.9152], ["O", 0.021, 0.1567, 0.2157], ["O", 0.3573, 0.2738, 0.4303], ["O", 0.7707, 0.8574, 0.2493], ["O", 0.4064, 0.7165, 0.1007], ["O", 0.2268, 0.931, 0.1817], ["Ta", 0.0378, 0.1784, 0.4217], ["Y", 0.4663, 0.2021, 0.7605], ["O", 0.6957, 0.1599, 0.7335], ["O", 0.4688, 0.0883, 0.3585], ["O", 0.8419, 0.6083, 0.0791], ["O", 0.6749, 0.7887, 0.0273], ["O", 0.5968, 0.2351, 0.1567], ["Y", 0.0817, 0.97, 0.6123], ["N", 0.4378, 0.49, 0.4831], ["Ta", 0.1925, 0.0823, 0.2037], ["O", 0.0484, 0.785, 0.634], ["Y", 0.9188, 0.4989, 0.7866], ["O", 0.1538, 0.0154, 0.7808], ["O", 0.5547, 0.2543, 0.9275], ["O", 0.8104, 0.2809, 0.0578], ["O", 0.516, 0.112, 0.5809], ["Y", 0.1797, 0.4311, 0.2275], ["Ta", 0.911, 0.545, 0.2077], ["Y", 0.6943, 0.6304, 0.9364], ["Ta", 0.7588, 0.9052, 0.0785], ["O", 0.3567, 0.1535, 0.1622], ["Ta", 0.6603, 0.3502, 0.0067], ["O", 0.6947, 0.9694, 0.439], ["O", 0.4856, 0.3705, 0.6749], ["O", 0.0481, 0.3738, 0.8826], ["O", 0.0274, 0.8157, 0.3473], ["Ta", 0.0156, 0.6919, 0.4788], ["O", 0.5903, 0.4807, 0.0806], ["Y", 0.5233, 0.0925, 0.0335], ["N", 0.8348, 0.7715, 0.4992]]}, "run_times": ["r²SCAN and HSE06 on the channel's crystal in our DFT code (8 atoms): 8 s on 16 vCPUs (Intel Xeon).", "melt, quench and vibrations of the glass with PET-MAD, 6 runs (96 atoms): 1,763 to 1,909 s each on 4 vCPUs (AMD EPYC).", "r²SCAN relaxation of the glass in our DFT code, 6 runs (96 atoms): 224 to 986 s each on 16 vCPUs (Intel Xeon).", "levels of the glass in our DFT code, once with HSE06 and twice with dielectric-dependent PBE0, 6 runs (96 atoms): 315 to 488 s each on 16 vCPUs (Intel Xeon).", "melt and quench of the insulator on the channel with PET-MAD, 10 runs (269 atoms): 802 to 1,471 s each on 16 vCPUs (AMD EPYC, Intel Xeon).", "r²SCAN relaxation of the stack in our DFT code, 10 runs (365 atoms): 210 to 545 s each on 16 vCPUs (Intel Xeon)."]}